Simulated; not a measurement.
{"formula": "Ru2FeSn", "space_group": "Fm-3m", "property": "magnetic moments under pressure", "method": {"name": "r²SCAN, from cells of slightly less and more volume with the shape and atoms relaxed, at 0 K", "program": "dft", "known_error": "In our tests of r²SCAN on three strongly magnetic metals, the net moment's fall with pressure was within 12% of the measured one in two of them, but three times too small in YFe₂, and in 29 crystals whose d ln m/d ln V was 1 or more, another meta-GGA found no magnetic order in half, and typically differed by a factor of two in the rest."}, "notes": ["The values leave out spin–orbit coupling.", "The remaining notes are on the crystal's structure and ground state.", "r²SCAN can give a metal moments that are too large, or that the real one lacks, and can choose the wrong order."], "structure": {"cell": {"a": 6.184}, "sites": [["Ru", "8c", 0.25, 0.25, 0.25], ["Fe", "4a", 0, 0, 0], ["Sn", "4b", 0.5, 0.5, 0.5]], "relaxed_in": "r²SCAN", "starting_structure": "a measured one from the Crystallography Open Database"}, "values": {"log_moment_slope_with_log_volume": 0.53, "hydrostatic_bulk_modulus_GPa": 218}, "ground_state": {"method": "r²SCAN", "program": "dft", "energy_above_hull_meV_per_atom": 0, "magnetic_order": "ferromagnetic"}, "notes_on_the_results": {"notes": ["With 2% less and more volume (steps of 0.02 in ln V), and the shape and atoms relaxed, in the same magnetic order, the pressure changes by +4.56 and −4.14 GPa, which is a bulk modulus of 218 GPa.", "The integral of the spin density's size, which is 1.18 μB per atom, changes by −1.02% when squeezed and by +1.09% when stretched, so d ln m/d ln V is 0.53. The net moment changes by −0.033 and +0.036 μB per formula unit."]}, "run_times": {"this_property": ["r²SCAN relaxation in a fixed cell, 3 runs (4 atoms, 15×15×15 k-mesh, spin-polarised, 1 step): 6 to 9 s each on 16 vCPUs (AMD EPYC), summing to 22 s."]}}